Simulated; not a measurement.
{"material": "amorphous SiO₂/largely crystalline HfO₂ with an oxide layer of 75% Pm and 25% W", "family": "dipole layers between amorphous silica and largely crystalline hafnia", "design": {"dopant": "W", "codopant": "Pm", "share": 75}, "added_cations_1e14_per_cm2": {"Pm": 5.44, "W": 1.81}, "method": "Learned potentials made this structure. NEP89 quenched the two films, and PET-MAD relaxed them, and then, with every mass set to 25 u, melted the middle of the stack at 5000 K, held it at 3200 K for 4.5 ps, cooled it to 1400 K in 9 ps and then to 100 K, and relaxed it. r²SCAN in our DFT code at 500 eV (PAW, Γ point, dipole correction) then relaxed it for up to 12 steps, towards 0.12 eV/Å. Atoms tagged 0 stayed where the potentials put them, and those tagged 2 moved as one body. The undoped stacks' and crystalline oxides' values were calculated beforehand in our DFT code, with the same PAW files. A threshold shift is the vacuum step of a blank, which is the same stack with a layer of HfO₂, less this stack's. The learned potential is poor for open 4f shells, so it melted La in place of Pm, and only the DFT relaxation tells the two apart. There Pm is trivalent, with its 4f electrons held in the core, so their levels are left out of the gap.", "check_against_measurements": "This method missed its check: for six elements, differences between mean shifts were 0.32 V off, where 0.25 was allowed and predicting no change gives 0.44. That supports a large change's direction, and not its size. The other quantities are unchecked. No measured shift was compared for Pm. No measured shift was compared for W.", "limits": "There is no silicon channel, gate metal or fixed charge, and the layer was put at the interface by hand. The potentials have no explicit long-range electrostatics. PET-MAD's energies favour large dipoles more than r²SCAN's do, so it probably exaggerates differences between layers. The slab's free faces can set its gap. The melt's height is fixed by an assumed volume for each oxide, which the added thickness mostly repeats.", "note": "This is one small glass. Its step scatters from glass to glass by 0.6 to 1.2 V, depending on the layer, so only the mean of many is a prediction. A state's shares are as our DFT code divides it among the atoms, and another division would give other shares.", "caution": "Some of these results are doubtful; see the notes after them.", "zero_of_the_shifts": "The blank only adds HfO₂ to HfO₂, which should shift nothing, yet its vacuum step lies 0.26 ± 0.05 V from that of the stack with no layer, for an unknown cause. So the zero of these shifts is unsure by about that much, and those from the blank were mostly more negative than the measured ones.", "threshold_shift_of_all_cells_V": {"mean": -0.418, "standard_error": 0.075, "cells": 128, "mean_from_the_stack_with_no_layer": -0.153}, "r2SCAN": {"vacuum_step_hafnia_less_silica_eV": -0.723, "slab_gap_eV": 3.276, "highest_filled_state_shares": {"Si": 0.0, "O": 0.95, "Hf": 0.04, "Pm": 0.0, "W": 0.0}, "lowest_empty_state_shares": {"Si": 0.0, "O": 0.4, "Hf": 0.06, "Pm": 0.04, "W": 0.5}, "threshold_shift_V": -0.543, "largest_force_left_eV_per_angstrom": 0.104, "dopants": {"Pm": {"effective_coordination_number": 5.22, "oxygen_bond_angstrom": 2.369, "share_of_its_oxygens_on_Si": 0.47, "share_of_its_oxygens_on_Hf": 0.5}, "W": {"effective_coordination_number": 4.55, "oxygen_bond_angstrom": 1.841, "share_of_its_oxygens_on_Si": 0.1, "share_of_its_oxygens_on_Hf": 0.4}}, "Si_O_Si_bridges": 41, "oxygens_on_one_Si": 14, "O_O_bonds": 0}, "structure_from_the_learned_potentials": {"cell_angstrom": [10.5, 10.5, 30.0], "elements": "Si O Si O O O O O O Si O O Si O O O Si O O O Si O O O Si O O O O O Si O Si Si Si Si Si Si O O O O O Si Si O O O Si O O Si O Si Si O O Si O Si O O O O Si O O O O O Si O O O O Hf O O O O Hf O O Hf O Hf Hf O O O O O Hf O Hf O Hf O Hf Hf Hf O Hf O Hf O Hf O Hf O O Hf O O Hf O Hf O O O O O O Hf Hf Hf Hf O O O O Hf O O O O O O O O O Hf O O O O O Pm O Pm W Pm O O O O O Pm O Pm O O O Pm O W O", "tags": "11010110011110111000000011111010111100011100100100101001100110111001000112222112122212121111211211121212221122211211221112111221122222221111221211111111111111111111111", "positions_angstrom": [[0.399, 6.904, 15.833], [7.044, 3.804, 12.085], [9.562, 9.841, 6.658], [10.13, 0.088, 11.791], [8.583, 8.67, 6.05], [9.573, 3.508, 11.679], [10.447, 1.397, 14.107], [3.155, 3.699, 8.213], [9.185, 4.072, 5.953], [1.406, 6.836, 11.249], [3.782, 9.047, 10.406], [8.202, 1.48, 12.881], [7.828, 8.267, 9.867], [2.905, 9.26, 7.946], [4.941, 9.132, 13.822], [5.633, 3.402, 9.976], [2.502, 8.906, 9.498], [1.441, 1.63, 7.649], [7.373, 2.01, 6.133], [2.531, 6.176, 7.663], [7.741, 3.559, 6.584], [5.068, 5.57, 7.943], [2.299, 7.861, 5.722], [6.284, 1.317, 8.404], [1.551, 1.789, 13.75], [1.23, 3.072, 9.964], [7.988, 6.877, 10.711], [1.804, 7.412, 9.798], [9.011, 9.612, 13.907], [8.574, 0.166, 7.675], [9.438, 0.457, 13.199], [7.752, 3.458, 8.24], [5.542, 7.634, 13.724], [6.829, 2.592, 9.235], [5.475, 3.391, 11.626], [8.187, 2.659, 11.789], [7.122, 0.737, 7.148], [2.515, 6.272, 6.046], [0.587, 4.054, 7.669], [4.74, 6.75, 14.819], [5.086, 1.963, 12.131], [3.764, 5.717, 10.046], [2.121, 0.061, 5.745], [1.067, 1.28, 6.08], [4.118, 6.037, 11.593], [4.037, 5.784, 5.569], [10.129, 0.573, 5.746], [1.294, 9.869, 10.032], [3.575, 5.255, 8.497], [0.416, 9.106, 7.17], [4.482, 4.561, 12.162], [7.108, 8.424, 6.749], [0.482, 5.468, 16.58], [5.492, 5.781, 6.382], [1.964, 9.177, 6.62], [7.134, 7.567, 14.088], [4.533, 8.575, 17.12], [1.657, 3.068, 8.385], [7.347, 8.009, 8.308], [0.676, 3.68, 11.349], [6.901, 9.306, 10.652], [6.373, 9.893, 6.59], [9.354, 8.903, 9.821], [0.344, 7.962, 11.8], [0.004, 9.334, 10.839], [0.985, 2.749, 5.371], [1.237, 5.369, 5.497], [7.819, 1.996, 10.377], [6.233, 7.219, 6.116], [6.572, 4.59, 6.056], [0.334, 4.105, 6.068], [5.302, 7.004, 12.196], [0.713, 2.86, 17.228], [2.325, 8.122, 22.809], [0.562, 3.188, 24.624], [4.074, 7.008, 23.095], [5.819, 5.602, 22.61], [9.49, 1.23, 18.626], [10.339, 8.123, 16.8], [7.578, 0.382, 24.561], [5.705, 0.533, 20.47], [4.069, 3.192, 24.622], [0.568, 0.379, 24.566], [4.067, 1.757, 23.097], [0.894, 9.698, 20.033], [0.574, 7.005, 23.102], [8.598, 8.49, 15.511], [7.565, 3.191, 24.62], [7.604, 1.188, 20.921], [1.829, 7.191, 15.17], [0.564, 1.58, 21.003], [2.214, 7.455, 18.789], [9.316, 4.341, 24.197], [4.721, 4.246, 19.882], [7.531, 7.771, 19.134], [2.312, 0.345, 22.612], [9.475, 0.4, 20.392], [3.787, 0.691, 16.391], [9.261, 5.461, 20.57], [2.315, 4.34, 24.197], [9.943, 4.291, 17.832], [5.817, 2.873, 22.802], [9.776, 1.31, 16.737], [4.066, 5.632, 24.563], [0.563, 1.755, 23.095], [4.08, 8.44, 24.624], [0.337, 7.963, 19.174], [0.361, 6.853, 20.861], [5.818, 4.342, 24.191], [7.573, 8.441, 24.622], [5.824, 8.125, 22.8], [2.311, 0.577, 20.52], [2.441, 1.463, 18.72], [9.316, 5.601, 22.616], [4.078, 8.022, 19.271], [6.666, 1.865, 15.558], [9.326, 9.593, 24.193], [9.327, 8.123, 22.808], [8.082, 4.167, 19.517], [2.14, 2.622, 15.008], [6.298, 9.442, 19.299], [0.578, 8.438, 24.629], [6.469, 4.696, 17.1], [5.402, 6.742, 16.805], [6.226, 3.711, 18.919], [7.569, 1.757, 23.091], [5.826, 9.59, 24.192], [7.763, 6.847, 20.902], [4.064, 1.634, 21.019], [5.821, 0.348, 22.61], [7.564, 5.634, 24.569], [7.573, 7.008, 23.096], [4.07, 0.382, 24.565], [2.315, 2.869, 22.812], [9.322, 0.348, 22.605], [2.31, 5.597, 22.614], [0.306, 4.427, 19.619], [3.903, 6.962, 20.916], [3.892, 9.806, 20.1], [5.323, 4.086, 14.831], [0.568, 5.63, 24.574], [2.325, 9.59, 24.197], [8.645, 3.116, 16.766], [9.316, 2.875, 22.804], [2.723, 6.632, 12.214], [8.042, 4.364, 14.43], [3.486, 3.308, 17.07], [2.686, 5.098, 20.238], [9.028, 9.079, 19.552], [6.07, 0.033, 17.042], [2.474, 1.858, 16.967], [5.174, 10.227, 11.653], [3.764, 5.852, 17.208], [2.356, 0.434, 13.492], [5.746, 6.821, 18.84], [5.927, 1.719, 18.77], [8.429, 10.334, 16.38], [2.832, 9.356, 15.178], [7.282, 7.902, 16.952], [8.527, 6.079, 12.647], [1.133, 0.454, 16.397], [9.698, 6.901, 14.712], [1.472, 2.955, 12.553], [3.015, 4.925, 15.331], [0.702, 5.344, 11.328], [6.872, 3.63, 15.54], [9.256, 6.484, 18.713]]}, "structure_after_r2SCAN": {"cell_angstrom": [10.5, 10.5, 30.0], "elements": "Si O Si O O O O O O Si O O Si O O O Si O O O Si O O O Si O O O O O Si O Si Si Si Si Si Si O O O O O Si Si O O O Si O O Si O Si Si O O Si O Si O O O O Si O O O O O Si O O O O Hf O O O O Hf O O Hf O Hf Hf O O O O O Hf O Hf O Hf O Hf Hf Hf O Hf O Hf O Hf O Hf O O Hf O O Hf O Hf O O O O O O Hf Hf Hf Hf O O O O Hf O O O O O O O O O Hf O O O O O Pm O Pm W Pm O O O O O Pm O Pm O O O Pm O W O", "tags": "11010110011110111000000011111010111100011100100100101001100110111001000112222112122212121111211211121212221122211211221112111221122222221111221211111111111111111111111", "positions_angstrom": [[0.597, 6.783, 15.611], [7.033, 3.787, 12.066], [9.562, 9.841, 6.658], [10.168, 0.115, 11.718], [8.583, 8.67, 6.05], [9.564, 3.558, 11.661], [10.538, 1.302, 14.078], [3.155, 3.699, 8.213], [9.185, 4.072, 5.953], [1.44, 6.838, 11.247], [3.77, 9.116, 10.428], [8.273, 1.504, 12.876], [7.818, 8.231, 9.885], [2.905, 9.26, 7.946], [5.054, 8.997, 13.71], [5.63, 3.39, 9.969], [2.517, 8.917, 9.499], [1.441, 1.63, 7.649], [7.373, 2.01, 6.133], [2.531, 6.176, 7.663], [7.741, 3.559, 6.584], [5.068, 5.57, 7.943], [2.299, 7.861, 5.722], [6.284, 1.317, 8.404], [1.646, 1.686, 13.662], [1.215, 3.082, 9.949], [8.019, 6.848, 10.713], [1.859, 7.404, 9.798], [9.027, 9.572, 13.779], [8.574, 0.166, 7.675], [9.482, 0.438, 13.133], [7.752, 3.458, 8.24], [5.674, 7.497, 13.569], [6.833, 2.586, 9.235], [5.472, 3.336, 11.617], [8.195, 2.666, 11.774], [7.122, 0.737, 7.148], [2.515, 6.272, 6.046], [0.587, 4.054, 7.669], [4.905, 6.567, 14.649], [5.145, 1.878, 12.082], [3.737, 5.649, 10.047], [2.121, 0.061, 5.745], [1.067, 1.28, 6.08], [4.121, 5.957, 11.577], [4.037, 5.784, 5.569], [10.129, 0.573, 5.746], [1.274, 9.857, 9.962], [3.575, 5.255, 8.497], [0.416, 9.106, 7.17], [4.433, 4.471, 12.167], [7.108, 8.424, 6.749], [0.674, 5.313, 16.305], [5.492, 5.781, 6.382], [1.964, 9.177, 6.62], [7.276, 7.419, 13.902], [4.721, 8.472, 16.888], [1.657, 3.068, 8.385], [7.347, 8.009, 8.308], [0.678, 3.671, 11.341], [6.886, 9.271, 10.671], [6.373, 9.893, 6.59], [9.332, 8.896, 9.808], [0.373, 7.97, 11.765], [0.003, 9.326, 10.794], [0.985, 2.749, 5.371], [1.237, 5.369, 5.497], [7.848, 2.002, 10.359], [6.233, 7.219, 6.116], [6.572, 4.59, 6.056], [0.334, 4.105, 6.068], [5.354, 6.902, 12.058], [0.873, 2.691, 17.048], [2.546, 7.927, 22.6], [0.783, 2.994, 24.415], [4.295, 6.814, 22.887], [6.041, 5.407, 22.401], [9.681, 1.065, 18.443], [10.509, 7.973, 16.6], [7.799, 0.187, 24.352], [5.933, 0.361, 20.264], [4.291, 2.998, 24.414], [0.79, 0.185, 24.358], [4.289, 1.563, 22.889], [1.121, 9.537, 19.79], [0.795, 6.811, 22.894], [8.76, 8.365, 15.35], [7.787, 2.997, 24.411], [7.822, 1.04, 20.722], [2.056, 7.115, 15.039], [0.793, 1.403, 20.8], [2.396, 7.219, 18.612], [9.537, 4.146, 23.988], [4.867, 4.112, 19.672], [7.748, 7.619, 18.939], [2.533, 0.15, 22.404], [9.698, 0.239, 20.197], [4.001, 0.596, 16.211], [9.477, 5.291, 20.365], [2.537, 4.146, 23.989], [10.144, 4.15, 17.619], [6.039, 2.678, 22.594], [9.945, 1.154, 16.556], [4.288, 5.438, 24.355], [0.785, 1.56, 22.886], [4.301, 8.246, 24.415], [0.535, 7.798, 18.987], [0.584, 6.687, 20.664], [6.04, 4.148, 23.983], [7.795, 8.246, 24.413], [6.046, 7.93, 22.592], [2.537, 0.396, 20.321], [2.643, 1.303, 18.529], [9.538, 5.406, 22.408], [4.249, 7.843, 19.059], [6.802, 1.709, 15.454], [9.548, 9.399, 23.984], [9.548, 7.928, 22.6], [8.295, 4.011, 19.32], [2.313, 2.543, 14.863], [6.55, 9.33, 19.053], [0.8, 8.243, 24.421], [6.658, 4.542, 16.97], [5.607, 6.626, 16.611], [6.396, 3.554, 18.772], [7.79, 1.562, 22.882], [6.048, 9.396, 23.984], [7.979, 6.67, 20.692], [4.286, 1.443, 20.813], [6.042, 0.154, 22.401], [7.786, 5.439, 24.361], [7.795, 6.814, 22.888], [4.292, 0.187, 24.357], [2.536, 2.674, 22.603], [9.544, 0.153, 22.397], [2.531, 5.402, 22.405], [0.559, 4.32, 19.382], [4.095, 6.808, 20.708], [4.119, 9.626, 19.879], [5.432, 3.931, 14.774], [0.789, 5.435, 24.366], [2.546, 9.396, 23.989], [8.83, 2.96, 16.57], [9.537, 2.681, 22.595], [2.757, 6.612, 12.204], [8.149, 4.292, 14.308], [3.581, 3.241, 16.934], [2.848, 5.026, 20.06], [9.242, 8.906, 19.404], [6.238, -0.1, 16.91], [2.66, 1.738, 16.79], [5.19, 10.174, 11.672], [3.985, 5.749, 17.079], [2.432, 0.315, 13.402], [5.945, 6.719, 18.647], [6.101, 1.56, 18.568], [8.556, 10.175, 16.273], [3.018, 9.285, 15.07], [7.477, 7.719, 16.757], [8.65, 5.951, 12.58], [1.344, 0.296, 16.222], [9.907, 6.813, 14.468], [1.465, 2.863, 12.49], [3.212, 4.834, 15.242], [0.722, 5.34, 11.358], [7.017, 3.477, 15.416], [9.458, 6.33, 18.504]]}, "notes_on_the_results": {"known_limit": "Where our DFT code holds a lanthanide's 4f shell in the core, it uses pslibrary's PAW files with an added f projector. That projector was set by agreement with VASP, so a repeat in VASP isn't wholly independent. "}, "run_times": ["melt and quench of 2 cells with the learned potential PET-MAD, 64 runs (167 atoms): 3,200 to 5,192 s each on 4 vCPUs (AMD EPYC, Intel Xeon).", "r²SCAN relaxation in our DFT code, 128 runs (167 atoms): 168 to 844 s each on 16 vCPUs (AMD EPYC, Intel Xeon).", "HSE06 single point in our DFT code, 4 runs (167 atoms): 476 to 1,114 s each on 16 vCPUs (AMD EPYC, Intel Xeon)."]}